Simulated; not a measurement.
{"formula": "PdAg2Zn3", "space_group": "P4/mmm", "property": "Bader charges", "method": {"name": "r²SCAN, with Bader's analysis of the density", "program": "our DFT code", "known_error": "In our tests on over 100 crystals, our DFT code's and VASP's mean charges of an element differed by 0.01 e in the median, and by about 0.3 e at most, in perchlorates, where our DFT code's match a calculation with all the electrons."}, "notes": ["Sites are numbered by element in the order of the structure's list, and are given only where an element's atoms differ by 0.05 e or more.", "A Bader charge is not an oxidation state: in a salt it's usually smaller, and in an alloy it also counts how the atoms share the space.", "Our own script averages the atoms' charges, and gives any maximum of the density on a bond between two like atoms of a non-metal or metalloid to those atoms.", "Electrons between the atoms, as in an electride, count as an atom's unless the density has a maximum there."], "structure": {"cell": {"a": 3.047, "c": 9.703}, "sites": [["Pd", "1a", 0, 0, 0], ["Ag", "2g", 0, 0, 0.3262], ["Zn", "1d", 0.5, 0.5, 0.5], ["Zn", "2h", 0.5, 0.5, 0.1526]], "relaxed_in": "r²SCAN", "starting_structure": "a calculated one from the Alexandria database"}, "values": {"mean_charges_e": {"Pd": -0.54, "Ag": -0.28, "Zn": 0.37}, "charges_of_unlike_sites_e": {"Zn1": 0.29, "Zn2": 0.4}, "mean_basin_volumes_Å3": {"Pd": 17.0, "Ag": 17.8, "Zn": 12.5}}, "ground_state": {"method": "r²SCAN", "program": "our DFT code", "energy_above_hull_meV_per_atom": 37, "magnetic_order": "none"}, "run_times": {"this_property": ["Our DFT code, r²SCAN single point with Bader charges (6 atoms, 972 k-points): 10 s on 4 vCPUs (AMD EPYC)."]}}